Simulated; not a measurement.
{"formula": "Pb2MnI6", "space_group": "P-31m", "property": "orbital make-up of the electronic states", "method": {"name": "r²SCAN+U+rVV10 (U = 1.7 eV on Mn), with Löwdin's projections of the states", "program": "our DFT code", "known_error": "In our tests on eleven compounds of Cr to Ni, VASP's U, which acts on other orbitals than our DFT code's, gave the d states 1 to 9 points more of the valence edge, in one made the lowest empty state another band's, and moved the d states' centre up by up to 0.4 eV and the anion's p down by up to 0.6 in the five where those were compared, while another choice of orbitals often changes a share by 10 to 60% of itself."}, "notes": ["Our DFT code projects the states on free atoms' orbitals, made orthogonal by Löwdin's method, and our own script averages over energy, so counts and shares are approximate.", "A shell's centre is the mean energy of the middle 80% of its filled states, over all its element's atoms, and its marks are the means around their 10% and 90% points. Its count includes its share of the bonds, so a formally empty shell has one too.", "Energies are from the valence-band top, and states are counted down to −12 eV, or −17 for Pb 6s, Pb 6p and I 5p. A shell may have gaps between its marks, so its centre is a mean and needn't be a level. Weight in a distant band can pull a mark far out, and the centre too.", "The U lowers the filled states of the shell that it acts on and raises the empty ones, so these figures depend on its size.", "The shares of the highest filled and the lowest empty state are means over any states that are degenerate with them. Those within 0.3 eV can differ, since a flatter band nearby can outweigh that state.", "The rest of the states lies in shells that aren't named, such as most elements' outer s, or in no orbital, as between the atoms. Most metals' empty p shells aren't projected on, so their neighbours' counts and shares take in part of that weight.", "These states are calculated without spin–orbit coupling, which would split I 5p and Pb 6p.", "The remaining notes are on the crystal's structure and ground state.", "In our tests on five chlorides and bromides, the gap in r²SCAN with a U was up to 1.5 eV too narrow.", "With spin–orbit coupling a gap in r²SCAN+U+rVV10 is usually too narrow, so it needn't be nearer the real one than the gap without.", "r²SCAN+U+rVV10 can choose the wrong magnetic order, or give one to a crystal that really has none."], "caution": "The crystal's structure or ground state is in some doubt; see the notes after the results.", "structure": {"cell": {"a": 7.722, "c": 6.983}, "sites": [["Pb", "2c", "1/3", "2/3", 0], ["Mn", "1a", 0, 0, 0], ["I", "6k", 0.3059, 0, 0.254]], "relaxed_in": "r²SCAN+U+rVV10 (U = 1.7 eV on Mn)", "starting_structure": "a guess, made by putting other elements into another crystal's structure, and relaxing or resizing it with learned potentials"}, "values": {"filled_shells": {"Pb 6s": {"electrons_per_atom": 2.0, "centre_eV": -6.91, "lower_mark_eV": -8.6, "upper_mark_eV": -1.2}, "Pb 6p": {"electrons_per_atom": 1.6, "centre_eV": null, "lower_mark_eV": null, "upper_mark_eV": -1.4}, "Mn 3d": {"electrons_per_atom": 5.3, "centre_eV": -3.91, "lower_mark_eV": -4.2, "upper_mark_eV": -2.0}, "I 5p": {"electrons_per_atom": 5.3, "centre_eV": -1.69, "lower_mark_eV": -3.3, "upper_mark_eV": -0.5}}, "shares_within_0.3_eV_of_the_valence_band_top_percent": {"I 5p": 84, "Pb 6s": 13, "Mn 3d": 2, "Pb 6p": 1, "the rest": 1}, "shares_within_0.3_eV_of_the_conduction_band_bottom_percent": {"Pb 6p": 65, "I 5p": 15, "Mn 3d": 2, "the rest": 18}, "shares_of_the_highest_filled_state_percent": {"I 5p": 85, "Pb 6s": 14}, "shares_of_the_lowest_empty_state_percent": {"Pb 6p": 76, "I 5p": 8, "the rest": 16}}, "ground_state": {"method": "r²SCAN+U+rVV10", "program": "our DFT code", "energy_above_hull_meV_per_atom": 13, "magnetic_order": "antiferromagnetic", "kind_of_order_is_decided_in_this_method": false}, "notes_on_the_results": {"notes": ["Part of Pb 6p lies far down, among the s bands, which pull its lower mark down to −11.7 eV, and can pull its centre too, which comes out at −3.36 eV, so neither is given as a value.", "The remaining notes are on the crystal's structure and ground state.", "The magnetic order is undecided, since the lowest states are too close to rank with confidence.", "The ground state's band edges weren't searched for again with spin–orbit coupling, so its gap with that may be too wide."]}, "run_times": {"this_property": ["Our DFT code, r²SCAN+U+rVV10 single point with density of states (18 atoms, 48 k-points, 324-point k-mesh for the density of states, spin-polarised): 2.0 min on 16 vCPUs (Intel Xeon)."]}}